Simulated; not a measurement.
{"formula": "Y2Cu2Ga3", "space_group": "C2/m", "property": "electric field gradients and quadrupole couplings", "method": {"name": "r²SCAN", "program": "dft", "known_error": "In our tests on 74 crystals, 83 quadrupole couplings of various elements lay typically 10% from the measured ones, and within 25% four times in five, though small ones can be far off."}, "notes": ["The gradients are for atoms at rest. Vzz is the tensor's principal value of largest size. A coupling is the size of eQVzz/h, for the isotope's tabulated quadrupole moment Q (Stone, IAEA, INDC(NDS)-0833, 2021). A site's number counts its element's sites in the structure's order."], "caution": "Some of these results are doubtful; see the notes after them.", "structure": {"cell": {"a": 10.23, "b": 4.185, "c": 6.521, "beta": 114.75}, "sites": [["Y", "4i", 0.3498, 0, 0.2227], ["Cu", "4i", 0.3561, 0, 0.7542], ["Ga", "2a", 0, 0, 0], ["Ga", "4i", 0.1056, 0, 0.4333]], "relaxed_in": "r²SCAN", "starting_structure": "a calculated one from the Alexandria database"}, "values": {"sites": {"Y": {"Vzz_1e21_V_per_m2": 2.17, "asymmetry": 0.6}, "Cu": {"Vzz_1e21_V_per_m2": 2.71, "asymmetry": 0.99, "isotope": "63Cu", "quadrupole_coupling_size_MHz": 14.4, "highest_NQR_line_MHz": 8.29}, "Ga1": {"Vzz_1e21_V_per_m2": -3.17, "asymmetry": 0.01, "isotope": "69Ga", "quadrupole_coupling_size_MHz": 13.1, "highest_NQR_line_MHz": 6.55}, "Ga2": {"Vzz_1e21_V_per_m2": -5.33, "asymmetry": 0.95, "isotope": "69Ga", "quadrupole_coupling_size_MHz": 22.0, "highest_NQR_line_MHz": 12.6}}}, "ground_state": {"method": "r²SCAN", "program": "dft", "energy_above_hull_meV_per_atom": 75, "magnetic_order": "none"}, "notes_on_the_results": {"notes": ["By Löwdin's projections, Cu's d orbitals hold 9.68 electrons, and dxy + dx²−y² − (dxz + dyz)/2 − dz² is 0.00, with z along the axis of Vzz. These counts move charge from anions to cations, so they compare only between sites with like neighbours, and to about 0.03 electron. A positive imbalance makes Vzz more positive, but uneven p orbitals, which aren't counted, often outweigh it.", "At Y, Ga1 and Ga2, a coarser mesh of k-points may change the gradient by up to a quarter, or by 0.04 × 10²¹ V/m² where it is small.", "Where the asymmetry is near 1, Vzz's sign and axis say little.", "The remaining notes are on the crystal's structure and ground state.", "Another structure of this formula, one from Alexandria in space group Cmcm, lies 41 meV per atom below the crystal."]}, "run_times": {"this_property": ["r²SCAN single point with electric field gradients, 2 runs (7 atoms): 7 s (1,470 k-points) and 53 s (3,159 k-points) on 16 vCPUs.", "r²SCAN single point (7 atoms, 768 k-points): 7 s on 16 vCPUs (AMD EPYC).", "Together these used 18 vCPU-minutes."]}}